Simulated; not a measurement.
{"formula": "NiRh2Pt6", "space_group": "C2/m", "property": "plasma frequency and Fermi velocity", "method": {"name": "r²SCAN", "program": "The DFT code and BoltzTraP2 26.3.1", "known_error": "In our tests on 28 metals, its plasma frequencies missed the measured ones by 13% in the median and were mostly too high, most of all in the magnets Fe and FeSn, at 1.7 and 2.6 times the measured."}, "notes": ["The sums over the Fermi surface are at 300 K, without spin–orbit coupling. The plasma frequency is Drude's, unscreened. All electrons are taken to have one mean free path λ, which isn't calculated. Correlations that make electrons heavier are left out.", "These are the figures of the magnetic order that is given, and can change much with that order.", "The remaining notes are on the crystal's structure and ground state.", "The magnetic orders were compared without spin–orbit coupling, which is strong on Rh, and can change which is lowest.", "r²SCAN can give a metal moments that are too large, or that the real one lacks, and can choose the wrong order."], "caution": "Some of these results are doubtful; see the notes after them.", "structure": {"cell": {"a": 8.685, "b": 3.875, "c": 8.21, "beta": 108.22}, "sites": [["Ni", "2a", 0, 0, 0], ["Rh", "4i", 0.3351, 0, 0.4469], ["Pt", "4i", 0.0012, 0, 0.3297], ["Pt", "4i", 0.3333, 0, 0.1089], ["Pt", "4i", 0.3339, 0, 0.7778]], "relaxed_in": "r²SCAN", "starting_structure": "a calculated one from the Alexandria database"}, "values": {"plasma_frequency_eV": 5.18, "rms_fermi_velocity_1e5_m_per_s": 3.64, "resistivity_times_mean_free_path_1e-16_ohm_m2": 7.61, "lowest_plasma_frequency_eV": 4.8, "highest_plasma_frequency_eV": 5.5, "resistivity_times_mean_free_path_along_best_axis_1e-16_ohm_m2": 6.86, "resistivity_times_mean_free_path_along_worst_axis_1e-16_ohm_m2": 8.83, "spin_polarisation_of_current_percent": -8}, "ground_state": {"method": "r²SCAN", "program": "dft", "energy_above_hull_meV_per_atom": 17, "magnetic_order": "ferromagnetic"}, "notes_on_the_results": {"notes": ["The plasma frequency is 5.50 eV at 6° from c, 5.20 along b and 4.80 at 6° from the normal to the bc plane, with a root mean square of 5.18.", "The resistivity times λ is 6.86 × 10⁻¹⁶ Ω m² at 8° from c, 7.40 along b and 8.83 at 8° from the normal to the bc plane, with a harmonic mean of 7.61.", "The mean plasma frequency is 3.52 eV for the majority spin and 3.80 eV for the minority spin, which add in squares. In these sums the two spins have 0.50 and 0.63 states per eV and atom, with root-mean-square velocities of 3.72 and 3.57 × 10⁵ m/s. With one relaxation time, the current's spin polarisation is 8%, in favour of the minority spin.", "A check of the slopes at some points suggests that the interpolation makes the plasma frequency about 4% too low."]}, "run_times": {"this_property": ["r²SCAN single point with band energies, 39 runs (9 atoms, 784 k-points, spin-polarised): from 36 s (bands at 164 k-points) to 58 s (bands at 449 k-points) on 16 vCPUs (AMD EPYC), summing to 29 min.", "BoltzTraP2, band interpolation and Boltzmann transport, 3 runs (9 atoms): from 13 s (20 bands, 164 irreducible k-points) to 20 s (21 bands, 1,214 irreducible k-points) on 4 vCPUs (AMD EPYC), summing to 49 s.", "BoltzTraP2, band interpolation and Boltzmann transport, 2 runs (9 atoms, 21 bands): 60 s (3,989 irreducible k-points) and 4.3 min (9,434 irreducible k-points) on 32 vCPUs.", "Together these used 11 vCPU-hours."]}}